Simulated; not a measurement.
{"formula": "SmCo2Ge2", "space_group": "I4/mmm", "property": "magnetic ordering temperature, exchange couplings and magnons", "method": {"name": "r²SCAN linear response, with a classical Monte Carlo", "program": "Our DFT code and UppASD 6.0.2"}, "notes": ["The spins are turned slightly, with all the electrons free to relax, and the energy is mapped on E = −Σ J e·e over pairs of unit vectors, so a positive J favours parallel spins.", "The Curie–Weiss temperature is much rougher than an ordering temperature, and can have the wrong sign where couplings compete.", "A coupling's neighbours are the number of such pairs that an atom of its first site has, on average.", "The remaining notes are on the crystal's structure and ground state.", "Sm is calculated as trivalent, with its 4f electrons held in the core, so their moment and levels are left out. Its PAW file is pslibrary's, regenerated with an added f projector that was set by agreement with VASP.", "r²SCAN can give a metal moments that are too large, or that the real one lacks, and can choose the wrong order."], "caution": "Some of these results are doubtful; see the notes after them.", "structure": {"cell": {"a": 4.052, "c": 9.904}, "sites": [["Sm", "2a", 0, 0, 0], ["Co", "4d", 0, 0.5, 0.25], ["Ge", "4e", 0, 0, 0.3674]], "relaxed_in": "r²SCAN", "starting_structure": "a calculated one from the Materials Project"}, "values": {"neel_temperature_without_4f_moments_K": 142, "mean_field_temperature_without_4f_moments_K": 208, "curie_weiss_temperature_without_4f_moments_K": -282, "model_keeps_the_order": true, "magnon_bandwidth_meV": 217, "fastest_magnon_speed_km_per_s": 89, "slowest_magnon_speed_km_per_s": 27, "mean_spins_with_what_they_induce_μB": {"Co": 0.93}, "chief_couplings": [{"pair": "Co–Co", "distance_Å": 2.87, "neighbours": 2, "spins": "opposed", "J_meV": -22.1}, {"pair": "Co–Co", "distance_Å": 2.87, "neighbours": 2, "spins": "parallel", "J_meV": -2.5}, {"pair": "Co–Co", "distance_Å": 4.05, "neighbours": 4, "spins": "opposed", "J_meV": -9.3}, {"pair": "Co–Co", "distance_Å": 4.95, "neighbours": 2, "spins": "opposed", "J_meV": 1.2}, {"pair": "Co–Co", "distance_Å": 5.72, "neighbours": 2, "spins": "parallel", "J_meV": 4.2}, {"pair": "Co–Co", "distance_Å": 5.72, "neighbours": 2, "spins": "parallel", "J_meV": -2.0}, {"pair": "Co–Co", "distance_Å": 5.72, "neighbours": 8, "spins": "half opposed", "J_meV": 0.5}, {"pair": "Co–Co", "distance_Å": 6.4, "neighbours": 4, "spins": "parallel", "J_meV": 2.5}, {"pair": "Co–Co", "distance_Å": 6.4, "neighbours": 8, "spins": "half opposed", "J_meV": -1.3}, {"pair": "Co–Co", "distance_Å": 6.4, "neighbours": 4, "spins": "parallel", "J_meV": 1.2}, {"pair": "Co–Co", "distance_Å": 8.1, "neighbours": 12, "spins": "parallel", "J_meV": -0.37}, {"pair": "Co–Co", "distance_Å": 8.1, "neighbours": 8, "spins": "opposed", "J_meV": 0.14}]}, "measured": ["The measured magnetic order of its Sm atoms is antiferromagnetic, down to 1.8 K, by magnetisation and specific heat, on a single crystal (Kong et al., arXiv:1311.3321, 2013). The calculation holds the 4f electrons of Sm in the core, and so leaves out their moments.", "A real order can be non-collinear, or repeat over a longer distance than any of the few arrangements that are calculated."], "ground_state": {"method": "r²SCAN", "program": "our DFT code", "energy_above_hull_meV_per_atom": 0, "magnetic_order_without_4f_moments": "antiferromagnetic"}, "notes_on_the_results": {"notes": ["In this calculation it is a metal. The 4f spins of Sm are left out, since those electrons are held in the core. So these results are for the other spins alone. In the real crystal the 4f spins couple to those, which can change the order, its temperature and its magnons, most where the other spins' own couplings are weak.", "All of one atom's couplings add up to: Co +88.3 meV. In such a sum each counts as positive where it favours this order. The model fades them out between 12 and 24 Å, and each sum is of the faded ones, though the chief couplings are given whole. Pairs that the crystal's symmetry relates have different couplings in this order, which no Heisenberg model on a rigid lattice would give. One cause may be that the order strains the cell, so that the pairs' lengths differ from those listed by up to 0.06 Å. The couplings are therefore averaged for all but the magnons, and then add up to: Co +53.7 meV. In the model, parallel spins lie 63 meV per spin above this order, with the structure held.", "In the model this order is stable against every small turn, so no spiral, canting or other order lies lower.", "Moments this small change their size as they turn, which the model leaves out, so the temperatures may be wrong by a factor of two or more. Couplings that oppose this order cancel 49% of those that favour it. The Monte Carlo's figure is sensitive to errors in that share.", "The magnons are from linear spin-wave theory without anisotropy. The higher magnons would be broadened by the electrons' spin flips. The model holds these small moments at a fixed size, so its magnons may be far off.", "The response is on a k-mesh of 675 points, with a smearing of 0.1 eV.", "A metal's distant couplings converge slowly. In our test on 142 metals of up to 16 atoms, by the force theorem, a k-mesh 1.5 times as fine, with the couplings faded out by 36 Å, changed the mean-field temperature by a median 1%. It changed those stiffnesses and magnon speeds that we would give as values by a median 3%, and one in ten by over 14%, and it reversed the order's stability against small turns in 9 of the metals.", "The remaining notes are on the crystal's structure and ground state.", "In its magnetic order, a distortion strains the crystal by up to 1.1%, which is averaged out in the structure that is given."]}, "run_times": {"this_property": ["Our DFT code, r²SCAN single point (10 atoms, 96 k-points, spin-polarised, light settings): 12 s on 4 vCPUs (AMD EPYC).", "Our DFT code, r²SCAN single point with exchange couplings (10 atoms, 675 k-points, spin-polarised): 3.3 min on 16 vCPUs (Intel Xeon).", "UppASD, classical Heisenberg Monte Carlo temperature scan with the model's ground state and spin waves (4 spins and 2,856 couplings per cell, supercells of some thousands of spins): 5.7 min on 4 vCPUs (AMD EPYC).", "Together these used 76 vCPU-minutes."]}}